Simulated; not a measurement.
{"step": "TaF5* → TaF4* + F*", "covered_by": "Ta*, 27 in the cell, or 17.7 a nm²", "face": "TaSi₂(10-12)", "about": "Part of a network of reactions for the thermal atomic layer deposition of TaSi2 on itself. The slab was cut from the crystal at rev-vdW-DF2's lattice (a = 4.800, c = 6.586 Å), and is 7.6 Å thick, with its lowest 52% of atoms held and Si outermost. In rev-vdW-DF2 it had the lowest surface energy of 24 endings of 6 low-index faces that aren't polar, each in its smallest cell, at chemical potentials midway between those of the film's equilibria with its two neighbouring solids. In rev-vdW-DF2's tests of this slab with Cl, CO and an adatom, a finer k-mesh than the energies' moved an energy of adsorption by up to 0.009 eV (0.6%), a wider cell (where the site was the same) by 0.01 eV (0.7%), and more held layers by 0.06 eV (3.8%), where the percentages are of those energies' mean size.", "method": "Plane-wave PAW DFT in our DFT code. rev-vdW-DF2 made the structures and vibrations, from starts that learned potentials proposed, and r²SCAN+rVV10, optB88-vdW and RPBE are single points on those structures. optB88-vdW is close kin to rev-vdW-DF2, so their agreement shows little. RPBE has no dispersion, so it binds large fragments too weakly, to the slab and to each other. A star marks what is adsorbed. Energies are electronic, with no zero-point energy unless they say so. PET-MAD ran with D3 dispersion. The slab is Ta27Si60, with its lowest 45 atoms held, in a cell of 1.53 nm² by 27.5 Å, with a dipole correction. Its k-mesh is 2×2 shifted for structures and 3×3 shifted for energies, which are extrapolated from a Gaussian smearing of 0.2 eV. Each energy had a search for lower electronic states. rev-vdW-DF2's also tested for a magnet, and the other methods have spin only where it found one. In a bond or a structure the slab's atoms are marked (s) and the layer's (l), and z is from the slab's highest atom under the layer alone. Atoms count as bonded within 1.22 times the sum of their covalent radii plus 0.1 Å, and hollows of different stacking aren't told apart. Wavenumbers are with the slab held still, so by the reduced mass the stretch of a bond to one of its atoms is too low, by up to about half where that atom is much the lighter. The layer is held still too, so the stretch of a heavy atom's bond to one of its light atoms can be several times too low. The layer serves as the surface. Its atoms stay near their places in the lowest arrangement found in which all touch the slab, and none of the slab's moves by over about 1.8 Å. Each energy is taken against that layer alone. Whatever the equation names is added to the whole layer. Whether such a layer would form, or last at a process's temperature, isn't tested here. Each reactant and product is at its lowest found, in a cell of its own with the whole layer.", "the_layer_alone_in_rev-vdW-DF2": {"copies_by_their_bonds": {"Ta to 1 Si": 9, "Ta to 3 Si and 1 Ta": 4, "Ta to 3 Si and 2 Ta": 3, "Ta to 2 Si and 1 Ta": 3, "Ta to 4 Si and 3 Ta": 3, "Ta to 5 Si and 2 Ta": 3, "Ta to 2 Si": 2}, "contacts_of_bonding_length_between_copies": {"Ta–Ta": 88}, "it_rebuilds_the_face": "It moves atoms of the slab by up to about 1.7 Å."}, "search": "The learned potential PET-MAD began 18 scans and 40 guesses with the bonds half made, and refined the lowest. DFT tried 3 of its lowest paths, and a lower one may exist. Moves between sites are taken to be faster than the step.", "known_errors": ["Against 15 barriers of small molecules on Ru, Rh, Ir and NiAl, derived from measurements (three are those of functionals that match molecular beams, one of them RPBE), the mean absolute error was 0.41 eV (46% of the mean size) in rev-vdW-DF2, 0.50 (55%) in r²SCAN+rVV10, 0.35 (39%) in optB88-vdW and 0.16 (18%) in RPBE. On average rev-vdW-DF2 put the 7 from the gas 0.56 eV (77%) too low, the 5 splittings on the surface 0.29 eV (31%) too low and the 3 recombinations 0.28 eV (22%) too high. In rev-vdW-DF2, 29 differences between them of over 0.2 eV (0.87 on average) were 58% off, and 86% had the right sign. So rev-vdW-DF2 missed our pass mark (0.2 eV and 25%, with differences under 50% off and 85% right in sign). RPBE met it. Trends between faces are barely tested. No measured case had a halogen, a precursor or a large ligand, or was on Mo or a silicide.", "In all 26 whole reactions that were checked against tabulated enthalpies (of metal halides, carbonyls and RuO₄), all four methods put the way from the gaseous precursor to the film too far uphill, by a mean 1.6 to 1.9 eV a molecule (47% to 57% of the mean size). Their spread doesn't show this error, and how it's shared among the steps is unknown.", "That check is of clean faces. Among spectators only two values were checked, water's binding among O on Ru and CO's barrier to burning among O on Rh (with 0.44 of a layer, against the measured 0.5), and the mean absolute error was 0.18 eV (20% of the mean size) in rev-vdW-DF2, 0.33 (37%) in r²SCAN+rVV10, 0.18 (21%) in optB88-vdW and 0.27 (30%) in RPBE. These are too few for a pass.", "A lower arrangement may exist. A fragment that is no step's reactant has seldom had such a start.", "Of 161 random states and tops on covered faces, a search twice as long from another seed found one lower by over 0.1 eV for 29 (18%), by 1.12 eV at most, and only a higher one for 25. It found one for 1 of the 2 that had none.", "In 14 random cases with no spin in the narrower cells, VASP's r²SCAN+rVV10 gave the saddles' heights over their two ends within 0.008 eV of this program's on average (1.0% of their mean size), and 0.04 eV at worst."], "outcome": "The top is a saddle that was converged on DFT's forces, with a negative curvature along its mode. DFT relaxations from its two sides gave the structures before and after it. Those could stop at 0.05 eV/Å, so either may be a shelf and no true minimum.", "top_above_the_reactants_eV": {"covered": {"rev-vdW-DF2": 0.54, "r²SCAN+rVV10": 0.48, "optB88-vdW": 0.52, "RPBE": 1.03, "range": "0.55 eV, 86% of their mean size (0.06 eV without RPBE)"}, "clean": {"rev-vdW-DF2": 0.41, "r²SCAN+rVV10": 0.42, "optB88-vdW": 0.45, "RPBE": 0.64}}, "top_above_the_free_molecule_eV": {"covered": {"rev-vdW-DF2": -4.15, "r²SCAN+rVV10": -4.99, "optB88-vdW": -4.31, "RPBE": -2.49, "range": "2.50 eV, 63% of their mean size (0.84 eV without RPBE)", "signs": "agree"}, "clean": {"rev-vdW-DF2": -0.31, "r²SCAN+rVV10": -0.5, "optB88-vdW": -0.41, "RPBE": 0.7}}, "rise_of_the_top_from_the_clean_face_eV": {"rev-vdW-DF2": -3.83, "r²SCAN+rVV10": -4.49, "optB88-vdW": -3.91, "RPBE": -3.19, "range": "1.30 eV, 34% of their mean size (0.66 eV without RPBE)", "signs": "agree"}, "rates": {"about": "By transition-state theory, at kT/h over the highest in free energy of the top and the two sides, with no tunnelling, diffusion or count of equivalent paths. Where two fragments meet, a constant is per site, and is to be multiplied by both coverages. The adsorbate's atoms vibrate harmonically on a rigid slab, with imaginary modes and those under 50 cm⁻¹ raised to that, which understates the entropy of what is loosely bound. They leave out the layer's own vibrations and the entropy of its arrangements. The products apart have no energy here, so no rise to them is counted.", "°C": [200, 300, 400], "forward": {"rev-vdW-DF2_zero_point_change_to_the_top_eV": -0.02, "rev-vdW-DF2_prefactor_over_the_top_at_300_°C_per_s": "2.8e+12", "log10_rate_constant_per_s": {"rev-vdW-DF2": [6.9, 7.9, 8.6], "r²SCAN+rVV10": [7.5, 8.4, 9.0], "optB88-vdW": [7.1, 8.0, 8.7], "RPBE": [1.6, 3.5, 4.9], "range": [5.9, 4.9, 4.1], "range_without_RPBE": [0.6, 0.5, 0.4]}}, "from_the_gas": {"about": "Of an ideal gas that is trapped at every collision, and then either leaves or takes this step, on 15 sites a nm².", "collisions_per_site_and_s_at_10_Pa": [4900.0, 4400.0, 4100.0], "log10_chance_per_collision": {"rev-vdW-DF2": [0.0, 0.0, 0.0], "r²SCAN+rVV10": [0.0, 0.0, 0.0], "optB88-vdW": [0.0, 0.0, 0.0], "RPBE": [0.0, 0.0, 0.0], "range": [0.0, 0.0, 0.0], "range_without_RPBE": [0.0, 0.0, 0.0]}}}, "in_rev-vdW-DF2": {"apart": {"TaF5*": "Ta to 5 Ta; F to 1 Ta (×4)"}, "along_the_path": {"before": {"eV_against_the_top_on_the_structures_mesh": -0.32, "parting_Ta1–F6_Å": 2.07, "bonded": "Ta to 6 Ta; F to 1 Ta (×5)"}, "top": {"eV_against_the_top_on_the_structures_mesh": 0.0, "parting_Ta1–F6_Å": 2.53, "bonded": "Ta to 6 Ta; F to 1 Ta (×4); F to 2 Ta"}, "after": {"eV_against_the_top_on_the_structures_mesh": -0.32, "parting_Ta1–F6_Å": 3.42, "bonded": "Ta to 6 Ta; F to 1 Ta (×4); F to 2 Ta"}}, "at_the_top": {"bonds_to_the_slab_Å": {"Ta1–Ta(l)": [2.84, 2.94, 3.12, 3.19, 3.22, 3.25], "F2–Ta(l)": [2.07], "F3–Ta(l)": [2.06], "F4–Ta(l)": [2.17], "F5–Ta(l)": [2.11], "F6–Ta(l)": [2.12, 2.48]}, "own_bonds_Å": {"Ta1–F2": 2.1, "Ta1–F3": 2.07, "Ta1–F4": 2.05, "Ta1–F5": 2.1, "Ta1–F6": 2.53}, "bader_charge_e": -2.24, "bader_charges_e": {"Ta1": 1.42, "F2": -0.72, "F3": -0.71, "F4": -0.73, "F5": -0.73, "F6": -0.76}, "work_function_eV": {"the_layer_alone": 4.36, "with_it": 4.27}, "wavenumbers_cm-1": "174i 78 94 123 136 176 212 271 281 308 321 341 373 388 398 414 427 440", "structure_Å": "Ta1 0.00 0.00 2.70; F2 -1.17 1.34 3.82; F3 0.35 -2.03 2.85; F4 1.19 1.64 3.01; F5 -1.80 -0.97 3.17; F6 2.42 -0.73 2.60; Ta(l) -2.09 2.26 2.22; Ta(l) 0.48 2.86 1.37; Ta(l) -0.70 0.70 0.03; Ta(l) -2.91 -0.54 1.43; Ta(l) 2.37 -0.37 0.51; Ta(l) 0.34 -2.21 0.79; Ta(l) 3.78 -2.61 1.73"}}, "doubts": ["Some of these results are doubtful; see the notes after them."], "notes_on_the_results": {"doubts": ["In rev-vdW-DF2 1 of 5 starts of TaF5* didn't stay as they were. The lowest of those became TaF4* + F*, 0.84 eV below the given state, which may be short-lived.", "The top moves an atom of the slab or the layer by 0.88 Å, so it doesn't simply lie on the face as that was cut."]}, "run_times": ["a search for a fragment's layers with the learned potential PET-MAD (117 atoms): 2,686 s on 16 vCPUs (AMD EPYC).", "anneals by molecular dynamics, and relaxations with a learned potential, and not DFT (114 atoms): 105 s on one shared H100.", "relaxations with a learned potential, and not DFT (114 atoms): 2 s on one shared H100.", "rev-vdW-DF2 relaxation of a slab in our DFT code, 5 runs (114 atoms): 186 to 274 s each on 16 vCPUs (AMD EPYC).", "rev-vdW-DF2 single point on a slab in our DFT code, with a search for lower electronic states, 2 runs (114 atoms): 65 to 702 s each on 16 vCPUs (AMD EPYC).", "a search for a fragment's poses with the learned potential PET-MAD (120 atoms): 1,722 s on 16 vCPUs (Intel Xeon).", "a search for a step's saddles with the learned potential PET-MAD (120 atoms): 834 s on 16 vCPUs (Intel Xeon).", "rev-vdW-DF2 search for a saddle and its ends in our DFT code, with the learned potential PET-MAD choosing the steps (120 atoms): 6,697 s on 16 vCPUs (Intel Xeon).", "a run of our DFT code that needed more memory, 2 runs (114 to 120 atoms): 235 to 266 s each on 16 vCPUs (AMD EPYC).", "rev-vdW-DF2 single point on a slab in our DFT code, with a search for lower electronic states, 2 runs (114 to 120 atoms): 350 to 403 s each on 32 vCPUs (AMD EPYC).", "r²SCAN+rVV10 single point on a slab in our DFT code, with a search for lower electronic states, 2 runs (114 to 120 atoms): 497 to 786 s each on 16 vCPUs (AMD EPYC, Intel Xeon).", "optB88-vdW single point on a slab in our DFT code, with a search for lower electronic states, 2 runs (114 to 120 atoms): 141 to 466 s each on 16 vCPUs (AMD EPYC, Intel Xeon).", "RPBE single point on a slab in our DFT code, with a search for lower electronic states, 2 runs (114 to 120 atoms): 101 to 189 s each on 16 vCPUs (AMD EPYC).", "rev-vdW-DF2 force constants of an adsorbate by finite differences in our DFT code (120 atoms): 1,291 s on 16 vCPUs (Intel Xeon)."]}